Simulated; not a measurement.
{"film": "amorphous In–Ga–Zn oxide (In:Ga:Zn = 1:1:4)", "defect": "one added H", "series": "Added H atoms in amorphous In–Ga–Zn oxide (In:Ga:Zn = 1:1:4), from site to site", "method": "Plane-wave PAW DFT in our DFT code, at the one k-point (¼, ¼, ¼) and at the film's own fixed lattice. r²SCAN found the structures, with the middle of a smooth cutoff at 330 eV in the searches and then at 540 eV. HSE06, DD-PBE0 and HISS are single points at those structures, at 510 eV. DD-PBE0 has 1/ε∞ = 0.272 of exact exchange, by the film's calculated ε∞, and HISS is a double range-separated hybrid. An even number of electrons was relaxed without spin, and then tested for a lower magnetic state in r²SCAN, but in the hybrids only at saddles with a narrow gap. \"HSE06, relaxed\" is no single point, but has each structure converged again in HSE06. At each charge DFT relaxed starting structures about the site, and for a full shell that stayed there a learned potential proposed more. The lowest form at the site was taken, which needn't be the lowest in the cell. Where hops were searched, it then settled, step by step, into any lower minimum that it reaches with its electrons kept, either over less than 0.2 eV or, if that minimum is no hop away, by a way no higher than its lowest hop. Values are for the settled form unless they say otherwise. H was searched throughout one sphere, of radius 3.5 Å about an O, so its forms lie at different places. At +1 it's a hydroxyl. At −1 it was searched as H⁻ on metal, and separately as a hydroxyl beside two electrons that metals trap within 4.2 Å of the H, and a level takes the lower of those in each method unless it says otherwise. That second search mostly began by drawing two metals together as the O between them made way. It had no learned potential, hops or settling, so how fast its form arises is unknown, and charge 0 wasn't started from it. A hop moves an O or H by over 1.5 Å to another site, or changes what an H is bonded to. It keeps any trapped electrons at every minimum and saddle on its way, and in r²SCAN has a barrier back of at least 0.15 eV. Its barrier is r²SCAN's highest saddle over the start, with no zero-point energy or correction for images. Where it has several, those within 0.1 eV of that one were tested too, and some lower ones, as where its prefactor is large. Its rate adds the waiting time over any of them that lengthens the wait by a quarter or more in some method. An untested one may still be the slowest. A rate is along that one way, and counts no time in any minimum but the start. A hop's end may fall further. A single hop may be undone, so these aren't the activation energies of diffusion. Climbing-image nudged elastic bands (NEBs) ran towards the likeliest neighbouring minima. A saddle was sought at each hump, and any that converged was relaxed down both sides, until saddles, or NEBs with no hump, joined the two ends, or a few rounds had run. The lowest hops found are given, with each sort of end in turn. Rates are from harmonic transition-state theory with quantum modes and no thermal expansion, times Skodje and Truhlar's tunnelling factor for a parabolic barrier. A prefactor is one saddle's rate divided by exp(−barrier/kT), so it includes the zero-point energy, which the barrier leaves out. Every method's rate has r²SCAN's prefactor, in which any other mode within 15 cm⁻¹ of zero counts as 15. The modes are the whole cell's, at the lower cutoff. Structures and charges are r²SCAN's. In, Ga and Zn count as bonded to O within 2.65, 2.35 and 2.5 Å, and to H within 2.45, 2.2 and 2.25. A bond to O is broken or made if it passes that by 0.15 Å on both sides. Coordinates are in Å from the O, the vacant site, the H or the middle of two H.", "film's_making": "The film is modelled by 6 cubic, periodic and stoichiometric cells of 156 atoms, with no surface and no hydrogen of their own. A learned potential cooled each from a melt, at 10 K/ps from 1,900 to 700 K, at no pressure. 2 more of this film's cells were dropped for beginning to crystallise. r²SCAN relaxed the cells to zero pressure, though a cube keeps a shear stress of about 1 GPa, and aged them: it put a vacancy (neutral, and +2) or a proton at each O, or a hydride beside each metal atom, relaxed, undid that and relaxed again, and kept any form that was over 0.04 eV lower with no O–O or metal–metal bond. A wider search can still find lower ones. A sputtered or ALD film isn't made so, and its structure may differ.", "known_errors": "At 34 sites r²SCAN's search was repeated with twice the effort and another seed. Of their 50 lowest barriers, 37 stayed within 0.05 eV. The rest moved by a median of 24%, and three several-fold, mostly as the defect began in another form. At the full cutoff and with opposite finite differences, 12 hops' r²SCAN prefactors moved by 0.08 of a decade (root mean square; 20%), but the harmonic approximation itself wasn't tested. Converged again in cells eight times as large, in r²SCAN at the lower cutoff, 61 barriers moved by 0.10 eV (root mean square; 12% of their mean), and most where the defect rearranges the film widely. Nine more had saddles whose filled level lay over r²SCAN's conduction edge or within 0.3 eV of it, and at least four of those ionised. Even with their electrons kept at the defect, the nine fell by 25% on average (17% in HSE06 at those structures), and two by over 75%. At the same structures, 31 r²SCAN barriers differed in VASP by 0.05 eV (root mean square; 6%). Against the RPA at the same structures, 36 barriers of defects with H were on average 12% lower in r²SCAN, and 7 to 8% in HSE06 and DD-PBE0, while HISS's scattered by 12%. For 24 of bare vacancies, the root mean square difference was 5% in HSE06 and DD-PBE0, 10% in r²SCAN and 14% in HISS. ", "lab_check": "We found no measurement of single hops in a film, or of H⁻'s, so only H⁺'s long-range diffusion was tested. For H⁺ in crystalline In₂O₃, HSE06's diffusivity at 450 °C was 6 times the measured one, within our bar of 30 times, but its activation energy was 44% (0.21 eV) too high, which misses our bar of 25%. In amorphous InGaZnO₄, HSE06's diffusivity (a geometric mean of eight cells) was off from four measured ones by a factor of 12 (from the logarithms' root mean square), within the bar of 30, being about 12 times too low at 100 °C and 19 times too high at 400. Its activation energy was 54% (0.44 eV) over the slope through those four, which misses the bar of 25%, and the other methods' were 46 to 68% over. The search was widened after the first comparison, in which HSE06 had a factor of 14 and 61%. The four are from one study, by way of a later paper's figure, of films rich in H whose ratio we took to be 1:1:1, and don't lie on one line: deuterium's slope up to 200 °C is 0.89 eV, and H's from 300 °C is 1.29. In crystalline ZnO, where we set no bar as measured slopes disagree, HSE06's diffusivity at 300 °C was about 85 times two measured ones, which traps may lower. Models of films' anneals and transistors' drift that were built on like calculations have missed their tests against measurements.", "cell": {"atoms": "In12 Ga12 Zn48 O84", "side_Å": 12.43, "film's_density_g/cm³": 5.7}, "site": "cell 2, site 146, an O that was chosen at random, apart from its cell's others", "charges": [{"charge": "+1", "start": {"hydrogen_is": "a hydroxyl", "hydrogen": [{"nearest_O_Å": 0.998, "next_O_Å": 1.59, "between_those_O_Å": 2.58, "nearest_O's_metals": "Zn at 2.07 Å (4 O), In at 2.22 Å (5 O)", "Bader_charge_e": 0.61}]}, "search": "29 relaxations at neighbouring places, 53 NEBs and 61 saddles, after pooling with another search in this cell", "hops": [{"hop": "the proton moves to another O", "saddles_on_the_way": 3, "at_the_highest": "a rearrangement on the way", "H_moves_Å": [0.9], "film's_change": {"furthest_move": "O by 2.12 Å", "move_over_0.5_Å": "8 O and 3 Zn", "bonds_broken": "1 In–O and 6 Zn–O", "bonds_made": "1 In–O and 5 Zn–O"}, "saddle": {"its_unstable_mode_moves_most": "Zn", "hydrogen": [{"nearest_O_Å": 0.991, "next_O_Å": 1.76, "between_those_O_Å": 2.7, "nearest_O's_metals": "Ga at 1.96 Å (4 O), In at 2.20 Å (6 O)", "Bader_charge_e": 0.61}], "moving_O's_metals": "Zn at 1.91 Å (4 O), Zn at 1.96 Å (4 O), Zn at 2.03 Å (4 O)", "atoms_within_3.5_Å_of_the_moving_O_xyz": "O 0.00 0.00 0.00; Zn -0.75 0.77 1.58; Zn 1.62 1.00 -0.50; Zn -1.68 0.73 -0.87; Zn 1.52 -1.69 1.19; O 1.54 -2.45 -0.51; O -2.17 -0.70 1.90; O 0.73 2.57 -1.43; O 2.29 1.51 1.31; Zn -0.26 -2.96 -1.10; O -1.32 0.86 -2.80; O -2.25 2.48 0.00; Zn -1.33 -2.55 1.79; O -0.44 2.74 2.00; O 0.07 0.46 3.44", "imaginary_wavenumber_cm⁻¹": 72}, "end": {"hydrogen_is": "a hydroxyl", "hydrogen": [{"nearest_O_Å": 0.997, "next_O_Å": 1.7, "between_those_O_Å": 2.65, "nearest_O's_metals": "Ga at 1.96 Å (4 O), In at 2.19 Å (6 O)", "Bader_charge_e": 0.62}]}, "end_over_the_start_eV": {"r²SCAN": 0.63, "HSE06": 0.82, "DD-PBE0": 0.85, "HISS": 1.0, "HSE06, relaxed": 0.81}, "barrier_eV": {"r²SCAN": 0.8, "HSE06": 0.99, "DD-PBE0": 1.02, "HISS": 1.2, "HSE06, relaxed": 0.96}, "barrier's_range_across_methods": {"eV": 0.41, "percent_of_their_mean": 41}, "zero-point_change_eV": -0.06, "rates": {"100 °C": {"prefactor_THz": 41.0, "log10_of_the_rate_per_second": {"r²SCAN": 2.8, "HSE06": 0.3, "DD-PBE0": -0.2, "HISS": -2.7, "HSE06, relaxed": 0.7}, "range_in_decades": 5.5, "H's_rate_over_D's": 1.0}, "250 °C": {"prefactor_THz": 33.0, "log10_of_the_rate_per_second": {"r²SCAN": 5.8, "HSE06": 4.0, "DD-PBE0": 3.7, "HISS": 1.9, "HSE06, relaxed": 4.3}, "range_in_decades": 3.9, "H's_rate_over_D's": 1.0}, "400 °C": {"prefactor_THz": 30.0, "log10_of_the_rate_per_second": {"r²SCAN": 7.5, "HSE06": 6.1, "DD-PBE0": 5.8, "HISS": 4.5, "HSE06, relaxed": 6.3}, "range_in_decades": 3.1, "H's_rate_over_D's": 1.0}}}, {"hop": "the proton moves to another O", "saddles_on_the_way": 2, "H_moves_Å": [4.12], "film's_change": {"furthest_move": "O by 1.56 Å", "move_over_0.5_Å": "4 O and 2 Zn", "bonds_broken": "1 In–O and 3 Zn–O", "bonds_made": "2 In–O and 4 Zn–O"}, "saddle": {"its_unstable_mode_moves_most": "H", "hydrogen": [{"nearest_O_Å": 1.187, "next_O_Å": 1.2, "between_those_O_Å": 2.37, "nearest_O's_metals": "Zn at 1.84 Å (4 O), In at 2.07 Å (6 O)", "Bader_charge_e": 0.61}], "atoms_within_3.5_Å_of_the_moving_H_xyz": "H 0.00 0.00 0.00; O -0.62 1.01 0.00; O 0.74 -0.92 -0.18; Zn -0.88 -1.80 -0.70; In 1.03 1.95 0.82; In 1.30 -0.05 -2.28; O -0.73 -0.89 -2.46; In 1.39 -1.77 1.67; O 1.72 0.25 2.21; Zn -2.17 1.74 0.68; O 2.17 1.55 -1.18; O -0.66 -2.21 2.31; O -2.67 -2.12 -0.14", "imaginary_wavenumber_cm⁻¹": 442}, "end": {"hydrogen_is": "a hydroxyl", "hydrogen": [{"nearest_O_Å": 0.965, "next_O_Å": 2.09, "between_those_O_Å": 2.87, "nearest_O's_metals": "Zn at 1.90 Å (5 O), In at 2.24 Å (7 O)", "Bader_charge_e": 0.55}]}, "end_over_the_start_eV": {"r²SCAN": 0.77, "HSE06": 0.88, "DD-PBE0": 0.89, "HISS": 0.98, "HSE06, relaxed": 0.88}, "barrier_eV": {"r²SCAN": 0.94, "HSE06": 0.97, "DD-PBE0": 0.98, "HISS": 0.97, "HSE06, relaxed": 0.97}, "barrier's_range_across_methods": {"eV": 0.04, "percent_of_their_mean": 4}, "zero-point_change_eV": -0.08, "other_saddles_that_slow_it": [{"over_r²SCAN's_highest_eV": {"r²SCAN": -0.01, "HSE06": -0.03, "DD-PBE0": -0.04, "HISS": -0.06}, "imaginary_wavenumber_cm⁻¹": 60, "zero-point_change_eV": 0.02, "prefactor_THz": {"100 °C": 6.4, "250 °C": 7.6, "400 °C": 8.2}}], "rates": {"100 °C": {"prefactor_THz": 60.0, "log10_of_the_rate_per_second": {"r²SCAN": 0.2, "HSE06": 0.0, "DD-PBE0": 0.0, "HISS": 0.2, "HSE06, relaxed": 0.1}, "range_in_decades": 0.3, "H's_rate_over_D's": 1.3}, "250 °C": {"prefactor_THz": 29.0, "log10_of_the_rate_per_second": {"r²SCAN": 3.8, "HSE06": 3.6, "DD-PBE0": 3.6, "HISS": 3.8, "HSE06, relaxed": 3.7}, "range_in_decades": 0.2, "H's_rate_over_D's": 1.3}, "400 °C": {"prefactor_THz": 20.0, "log10_of_the_rate_per_second": {"r²SCAN": 5.8, "HSE06": 5.6, "DD-PBE0": 5.6, "HISS": 5.7, "HSE06, relaxed": 5.7}, "range_in_decades": 0.2, "H's_rate_over_D's": 1.3}}, "notes": ["In HISS there is little or no barrier back, so the end wouldn't last.", "Its rates, and H's over D's (in r²SCAN), count the other saddle given too, while the barrier and the prefactor beside them are those of r²SCAN's highest alone. A height over it is from single points at both saddles, as the search left them, with spin tested only at a narrow gap. Relaxed HSE06 takes HSE06's."]}, {"hop": "the proton moves to another O", "saddles_on_the_way": 3, "at_the_highest": "a rearrangement on the way", "H_moves_Å": [1.35], "film's_change": {"furthest_move": "O by 2.08 Å", "move_over_0.5_Å": "7 O and 3 Zn", "bonds_broken": "1 In–O and 5 Zn–O", "bonds_made": "1 In–O and 5 Zn–O"}, "saddle": {"its_unstable_mode_moves_most": "Zn", "hydrogen": [{"nearest_O_Å": 1.012, "next_O_Å": 1.6, "between_those_O_Å": 2.52, "nearest_O's_metals": "In at 2.09 Å (5 O), Zn at 2.17 Å (5 O), In at 2.39 Å (6 O)", "Bader_charge_e": 0.62}], "moving_O's_metals": "Zn at 1.91 Å (4 O), Zn at 1.97 Å (4 O), Zn at 2.06 Å (4 O)", "atoms_within_3.5_Å_of_the_moving_O_xyz": "O 0.00 0.00 0.00; Zn -0.73 0.73 1.60; Zn 1.63 1.01 -0.45; Zn -1.72 0.76 -0.84; Zn 1.54 -1.68 1.25; O -2.17 -0.72 1.89; O 1.56 -2.54 -0.40; O 0.75 2.57 -1.40; O 2.32 1.53 1.35; O -1.27 0.85 -2.77; Zn -0.25 -2.98 -1.05; O -2.29 2.51 -0.03; O -0.45 2.72 2.00; Zn -1.33 -2.55 1.84; O 0.08 0.47 3.46", "imaginary_wavenumber_cm⁻¹": 68}, "end": {"hydrogen_is": "a hydroxyl", "hydrogen": [{"nearest_O_Å": 1.009, "next_O_Å": 1.61, "between_those_O_Å": 2.51, "nearest_O's_metals": "In at 2.09 Å (5 O), Zn at 2.15 Å (5 O), In at 2.36 Å (6 O)", "Bader_charge_e": 0.62}]}, "end_over_the_start_eV": {"r²SCAN": 0.8, "HSE06": 0.94, "DD-PBE0": 0.96, "HISS": 1.1, "HSE06, relaxed": 0.93}, "barrier_eV": {"r²SCAN": 1.04, "HSE06": 1.19, "DD-PBE0": 1.23, "HISS": 1.42, "HSE06, relaxed": 1.19}, "barrier's_range_across_methods": {"eV": 0.38, "percent_of_their_mean": 31}, "zero-point_change_eV": -0.06, "rates": {"100 °C": {"prefactor_THz": 64.0, "log10_of_the_rate_per_second": {"r²SCAN": -0.2, "HSE06": -2.3, "DD-PBE0": -2.8, "HISS": -5.4, "HSE06, relaxed": -2.2}, "range_in_decades": 5.1, "H's_rate_over_D's": 1.1}, "250 °C": {"prefactor_THz": 49.0, "log10_of_the_rate_per_second": {"r²SCAN": 3.7, "HSE06": 2.2, "DD-PBE0": 1.9, "HISS": 0.0, "HSE06, relaxed": 2.2}, "range_in_decades": 3.6, "H's_rate_over_D's": 1.1}, "400 °C": {"prefactor_THz": 42.0, "log10_of_the_rate_per_second": {"r²SCAN": 5.8, "HSE06": 4.7, "DD-PBE0": 4.4, "HISS": 3.0, "HSE06, relaxed": 4.7}, "range_in_decades": 2.8, "H's_rate_over_D's": 1.0}}}, {"hop": "the proton moves to another O", "saddles_on_the_way": 5, "at_the_highest": "a rearrangement on the way", "H_moves_Å": [3.71], "film's_change": {"furthest_move": "O by 2.22 Å", "move_over_0.5_Å": "10 O, 4 Zn and 1 In", "bonds_broken": "2 In–O and 6 Zn–O", "bonds_made": "3 In–O and 6 Zn–O"}, "saddle": {"its_unstable_mode_moves_most": "H", "hydrogen": [{"nearest_O_Å": 0.976, "next_O_Å": 1.92, "between_those_O_Å": 2.63, "nearest_O's_metals": "In at 2.14 Å (6 O), Zn at 2.17 Å (4 O), In at 2.20 Å (6 O)", "Bader_charge_e": 0.56}], "atoms_within_3.5_Å_of_the_moving_H_xyz": "H 0.00 0.00 0.00; O 0.65 0.17 -0.71; O -0.36 -1.68 0.85; Zn -1.13 0.05 -1.96; In 1.97 -1.13 0.34; Zn -1.45 -0.14 1.84; In 1.00 2.34 -0.84; O -0.93 1.97 -1.79; O 2.28 0.66 1.68; O -2.73 0.91 0.79; O 0.05 2.88 1.02; Zn -1.26 -2.71 -0.67; O -2.42 -1.29 -1.55; Zn -2.22 2.29 -0.48; Zn 1.02 1.99 2.44; O -0.61 1.12 3.18", "imaginary_wavenumber_cm⁻¹": 48}, "end": {"hydrogen_is": "a hydroxyl", "hydrogen": [{"nearest_O_Å": 0.989, "next_O_Å": 1.72, "between_those_O_Å": 2.67, "nearest_O's_metals": "Zn at 2.03 Å (4 O), Zn at 2.05 Å (4 O), Zn at 2.17 Å (4 O)", "Bader_charge_e": 0.6}]}, "end_over_the_start_eV": {"r²SCAN": 0.95, "HSE06": 1.07, "DD-PBE0": 1.09, "HISS": 1.26, "HSE06, relaxed": 1.06}, "barrier_eV": {"r²SCAN": 1.24, "HSE06": 1.43, "DD-PBE0": 1.47, "HISS": 1.69, "HSE06, relaxed": 1.42}, "barrier's_range_across_methods": {"eV": 0.44, "percent_of_their_mean": 31}, "zero-point_change_eV": -0.06, "other_saddles_that_slow_it": [{"over_r²SCAN's_highest_eV": {"r²SCAN": -0.03, "HSE06": -0.07, "DD-PBE0": -0.08, "HISS": -0.15}, "imaginary_wavenumber_cm⁻¹": 92, "zero-point_change_eV": -0.03, "prefactor_THz": {"100 °C": 48.0, "250 °C": 47.0, "400 °C": 48.0}}], "rates": {"100 °C": {"prefactor_THz": 75.0, "log10_of_the_rate_per_second": {"r²SCAN": -3.1, "HSE06": -5.5, "DD-PBE0": -6.0, "HISS": -8.9, "HSE06, relaxed": -5.4}, "range_in_decades": 5.8, "H's_rate_over_D's": 1.0}, "250 °C": {"prefactor_THz": 63.0, "log10_of_the_rate_per_second": {"r²SCAN": 1.6, "HSE06": -0.1, "DD-PBE0": -0.4, "HISS": -2.5, "HSE06, relaxed": 0.0}, "range_in_decades": 4.1, "H's_rate_over_D's": 0.9}, "400 °C": {"prefactor_THz": 60.0, "log10_of_the_rate_per_second": {"r²SCAN": 4.2, "HSE06": 2.9, "DD-PBE0": 2.7, "HISS": 1.1, "HSE06, relaxed": 3.0}, "range_in_decades": 3.1, "H's_rate_over_D's": 0.9}}, "notes": ["Its rates, and H's over D's (in r²SCAN), count the other saddle given too, while the barrier and the prefactor beside them are those of r²SCAN's highest alone. A height over it is from single points at both saddles, as the search left them, with spin tested only at a narrow gap. Relaxed HSE06 takes HSE06's."]}, {"hop": "the proton moves to another O", "saddles_on_the_way": 3, "H_moves_Å": [1.57], "film's_change": {"furthest_move": "O by 1.97 Å", "move_over_0.5_Å": "9 O and 4 Zn", "bonds_broken": "1 In–O and 6 Zn–O", "bonds_made": "2 In–O and 5 Zn–O"}, "saddle": {"its_unstable_mode_moves_most": "H", "hydrogen": [{"nearest_O_Å": 1.152, "next_O_Å": 1.35, "between_those_O_Å": 2.49, "nearest_O's_metals": "Zn at 1.98 Å (4 O), Zn at 2.02 Å (4 O), In at 2.20 Å (5 O)", "Bader_charge_e": 0.61}], "atoms_within_3.5_Å_of_the_moving_H_xyz": "H 0.00 0.00 0.00; O -0.51 -1.00 0.23; O 0.63 1.19 -0.01; In -1.60 0.26 1.67; Zn 0.93 -2.05 1.17; In 2.52 0.40 -0.59; O 2.36 -0.70 1.29; Zn 0.20 -1.14 -2.54; O -2.34 1.57 0.27; Ga 0.62 2.37 1.48; Zn -1.68 -2.32 -0.66; O -0.09 -0.39 3.00; O 2.00 -1.10 -2.01; O -0.80 2.05 2.70", "imaginary_wavenumber_cm⁻¹": 758}, "end": {"hydrogen_is": "a hydroxyl", "hydrogen": [{"nearest_O_Å": 0.974, "next_O_Å": 2.4, "between_those_O_Å": 3.22, "nearest_O's_metals": "Zn at 1.99 Å (4 O), Zn at 2.05 Å (4 O), In at 2.24 Å (5 O)", "Bader_charge_e": 0.58}]}, "end_over_the_start_eV": {"r²SCAN": 1.02, "HSE06": 1.17, "DD-PBE0": 1.19, "HISS": 1.32, "HSE06, relaxed": 1.17}, "barrier_eV": {"r²SCAN": 1.25, "HSE06": 1.4, "DD-PBE0": 1.43, "HISS": 1.61, "HSE06, relaxed": 1.39}, "barrier's_range_across_methods": {"eV": 0.36, "percent_of_their_mean": 25}, "zero-point_change_eV": -0.14, "rates": {"100 °C": {"prefactor_THz": 500.0, "log10_of_the_rate_per_second": {"r²SCAN": -2.2, "HSE06": -4.2, "DD-PBE0": -4.6, "HISS": -7.1, "HSE06, relaxed": -4.1}, "range_in_decades": 4.9, "H's_rate_over_D's": 3.8}, "250 °C": {"prefactor_THz": 150.0, "log10_of_the_rate_per_second": {"r²SCAN": 2.1, "HSE06": 0.7, "DD-PBE0": 0.4, "HISS": -1.4, "HSE06, relaxed": 0.8}, "range_in_decades": 3.5, "H's_rate_over_D's": 2.6}, "400 °C": {"prefactor_THz": 81.0, "log10_of_the_rate_per_second": {"r²SCAN": 4.5, "HSE06": 3.5, "DD-PBE0": 3.2, "HISS": 1.8, "HSE06, relaxed": 3.5}, "range_in_decades": 2.7, "H's_rate_over_D's": 2.1}}}]}, {"charge": "−1", "start": {"hydrogen_is": "H on metal", "hydrogen": [{"nearest_O_Å": 2.091, "its_metals": "Ga at 1.53 Å (3 O), In at 2.32 Å (5 O)", "Bader_charge_e": -0.41}]}, "search": "22 relaxations at neighbouring places, 23 NEBs and 23 saddles", "ionising": "It can give electrons to the conduction band, as it becomes a hydroxyl. In r²SCAN the lowest such way found has its top 1.12 eV over the start. That is only an upper bound, and has no rate, since the band lies well over its true edge at this k-point.", "hops": [{"hop": "from H on metal to a hydroxyl", "saddles_on_the_way": 1, "H_moves_Å": [1.32], "film's_change": {"furthest_move": "Zn by 0.80 Å", "move_over_0.5_Å": "1 Zn", "bonds_broken": "1 In–O, 1 Ga–O and 1 Zn–O", "bonds_made": "1 In–O and 2 Zn–O"}, "saddle": {"its_unstable_mode_moves_most": "H", "hydrogen": [{"nearest_O_Å": 1.189, "next_O_Å": 2.76, "between_those_O_Å": 2.94, "nearest_O's_metals": "Zn at 2.02 Å (4 O), Zn at 2.05 Å (4 O), In at 2.31 Å (5 O), Zn at 2.35 Å (4 O)", "Bader_charge_e": 0.17}], "atoms_within_3.5_Å_of_the_moving_H_xyz": "H 0.00 0.00 0.00; O -0.47 -0.89 0.63; Ga 0.79 1.31 -1.04; Zn 1.87 -0.89 0.63; In -1.72 -0.67 -1.30; Zn -0.32 0.27 2.28; O 1.72 0.37 2.12; O -2.51 1.23 -0.54; O 2.20 -1.50 -1.13; O 1.02 0.82 -2.80; O 2.63 1.54 -0.53; Zn -0.57 -2.70 1.58; O -0.72 2.23 2.22; O -0.12 3.01 -1.19; O -0.67 -2.24 -2.29; Zn 0.81 -2.99 -1.28; Zn -2.05 2.59 0.89", "imaginary_wavenumber_cm⁻¹": 947}, "end": {"hydrogen_is": "a hydroxyl", "hydrogen": [{"nearest_O_Å": 0.996, "next_O_Å": 2.71, "between_those_O_Å": 3.11, "nearest_O's_metals": "Zn at 2.01 Å (4 O), Zn at 2.04 Å (4 O), In at 2.30 Å (5 O)", "Bader_charge_e": 0.46}], "trapped_electrons": {"of_the_highest_filled_level": "Ga with 3 O has 22% (and gains 0.81 e)"}}, "end_over_the_start_eV": {"r²SCAN": 0.76, "HSE06": 0.8, "DD-PBE0": 0.86, "HISS": 1.19, "HSE06, relaxed": 0.79}, "barrier_eV": {"r²SCAN": 0.96, "HSE06": 1.07, "DD-PBE0": 1.13, "HISS": 1.48, "HSE06, relaxed": 1.07}, "barrier's_range_across_methods": {"eV": 0.52, "percent_of_their_mean": 46}, "zero-point_change_eV": -0.18, "rates": {"100 °C": {"prefactor_THz": 10000.0, "log10_of_the_rate_per_second": {"HSE06": 1.6, "DD-PBE0": 0.7, "HISS": -4.0, "HSE06, relaxed": 1.6}, "range_in_decades": 5.6, "H's_rate_over_D's": 1.9}, "250 °C": {"prefactor_THz": 4000.0, "log10_of_the_rate_per_second": {"HSE06": 5.3, "DD-PBE0": 4.7, "HISS": 1.3, "HSE06, relaxed": 5.3}, "range_in_decades": 4.0, "H's_rate_over_D's": 1.7}, "400 °C": {"prefactor_THz": 2600.0, "log10_of_the_rate_per_second": {"HSE06": 7.4, "DD-PBE0": 6.9, "HISS": 4.3, "HSE06, relaxed": 7.4}, "range_in_decades": 3.1, "H's_rate_over_D's": 1.6}}, "notes": ["At the saddle, in r²SCAN, the highest filled level lies over the conduction edge or within 0.3 eV of it, so in a larger cell the band may take its electrons.", "At the end, in r²SCAN, the highest filled level lies over the conduction edge or within 0.3 eV of it, so in a larger cell the band may take its electrons.", "Its prefactor is unusually large, as the modes are much softer at the saddle. The harmonic rate may be too high."]}, {"hop": "H moves among the metals", "saddles_on_the_way": 1, "H_moves_Å": [2.24], "film's_change": {"furthest_move": "O by 1.64 Å", "move_over_0.5_Å": "6 O, 2 Zn and 1 Ga", "bonds_broken": "1 Ga–O and 5 Zn–O", "bonds_made": "3 In–O, 1 Ga–O and 4 Zn–O"}, "saddle": {"its_unstable_mode_moves_most": "O", "hydrogen": [{"nearest_O_Å": 2.314, "its_metals": "Ga at 1.66 Å (4 O), Zn at 1.79 Å (3 O)", "Bader_charge_e": -0.44}], "moving_O's_metals": "Zn at 1.98 Å (4 O), In at 2.08 Å (5 O), In at 2.13 Å (7 O), Ga at 2.32 Å (4 O)", "atoms_within_3.5_Å_of_the_moving_O_xyz": "O 0.00 0.00 0.00; Zn -0.41 1.21 1.52; In 0.19 -1.92 -0.76; In -0.39 1.29 -1.64; H 1.79 0.29 1.43; Ga 2.28 0.36 -0.15; O 1.60 2.03 -0.65; O -1.25 2.39 0.22; O -0.42 -0.91 -2.51; O 1.48 -2.29 1.02; Zn -2.71 -0.87 0.80; Zn 1.37 -1.03 2.57; O -2.08 0.39 2.27; O 2.47 -0.48 -1.83; O -1.86 -2.53 -0.17", "imaginary_wavenumber_cm⁻¹": 107}, "end": {"hydrogen_is": "H on metal", "hydrogen": [{"nearest_O_Å": 2.344, "its_metals": "Zn at 1.64 Å (3 O), Zn at 1.76 Å (4 O)", "Bader_charge_e": -0.44}]}, "end_over_the_start_eV": {"r²SCAN": 0.93, "HSE06": 1.06, "DD-PBE0": 1.1, "HISS": 1.3, "HSE06, relaxed": 1.06}, "barrier_eV": {"r²SCAN": 1.16, "HSE06": 1.28, "DD-PBE0": 1.32, "HISS": 1.53, "HSE06, relaxed": 1.29}, "barrier's_range_across_methods": {"eV": 0.37, "percent_of_their_mean": 28}, "zero-point_change_eV": -0.07, "rates": {"100 °C": {"prefactor_THz": 44.0, "log10_of_the_rate_per_second": {"r²SCAN": -2.0, "HSE06": -3.6, "DD-PBE0": -4.1, "HISS": -7.0, "HSE06, relaxed": -3.7}, "range_in_decades": 5.0, "H's_rate_over_D's": 1.1}, "250 °C": {"prefactor_THz": 31.0, "log10_of_the_rate_per_second": {"r²SCAN": 2.3, "HSE06": 1.2, "DD-PBE0": 0.8, "HISS": -1.3, "HSE06, relaxed": 1.1}, "range_in_decades": 3.6, "H's_rate_over_D's": 1.1}, "400 °C": {"prefactor_THz": 26.0, "log10_of_the_rate_per_second": {"r²SCAN": 4.7, "HSE06": 3.8, "DD-PBE0": 3.6, "HISS": 1.9, "HSE06, relaxed": 3.8}, "range_in_decades": 2.8, "H's_rate_over_D's": 1.1}}}]}], "note_on_the_runs": "A run of rough relaxations has up to four, with the time of all and the steps of the longest.", "run_times": ["rough r²SCAN relaxations of a search, in our DFT code, 15 runs (157 atoms): 42 to 520 s each on 8 vCPUs (AMD EPYC).", "rough r²SCAN bands, with their saddles and descents, in our DFT code, 76 runs (157 atoms): 139 to 1,971 s each on 8 vCPUs (AMD EPYC, Intel Xeon).", "a rough r²SCAN saddle and its descents, in our DFT code, 3 runs (157 atoms): 305 to 429 s each on 4 vCPUs (AMD EPYC, AMD EPYC 9755).", "r²SCAN saddle search and single point, in our DFT code, 8 runs (157 atoms): 256 to 625 s each on 8 vCPUs (AMD EPYC, AMD EPYC 9755).", "single points in HSE06, DD-PBE0, HISS, with the search for lower states, in our DFT code, 4 runs (157 atoms): 36 to 37 s each on one H100.", "HSE06 saddle search and single point, in our DFT code, 2 runs (157 atoms): 27 to 39 s each on one H100.", "r²SCAN relaxation and single point, in our DFT code, 7 runs (157 atoms): 201 to 340 s each on 8 vCPUs (AMD EPYC, AMD EPYC 9755).", "HSE06 relaxation and single point, in our DFT code, 2 runs (157 atoms): 23 to 25 s each on one H100.", "the whole cell's rough r²SCAN force constants, by finite differences, in our DFT code, 7 runs (157 atoms): 141 to 192 s each on one H200.", "the whole cell's rough r²SCAN force constants, by finite differences, in our DFT code, 4 runs (157 atoms): 149 to 163 s each on one H100.", "single points in HSE06, DD-PBE0, HISS, with the search for lower states, in our DFT code, 10 runs (157 atoms): 37 to 105 s each on one H200.", "HSE06 saddle search and single point, in our DFT code, 5 runs (157 atoms): 29 to 36 s each on one H200.", "HSE06 relaxation and single point, in our DFT code, 5 runs (157 atoms): 20 to 27 s each on one H200.", "single points in r²SCAN, HSE06, DD-PBE0, HISS, with the search for lower states, in our DFT code, 4 runs (157 atoms): 40 to 56 s each on one H100."]}